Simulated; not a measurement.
{"formula": "YCd4O(BO3)3", "space_group": "Cm", "property": "an insulator's gap by self-consistent GW, with excitons in the screening", "method": {"name": "QSGW with the vertex, starting from the crystal as relaxed in r²SCAN", "program": "VASP 6.6.1; our DFT code", "as_run": ["QSGW with the vertex, by VASP on top of our DFT code's G₀W₀, on the structure that r²SCAN relaxed in our DFT code, without spin–orbit coupling or phonons. Starting from HSE06, the levels and orbitals are iterated in both G and the screening, first plainly and then with the attraction between electrons and holes in the screening."], "by_quantity": ["band gap, least direct gap: QSGW with the vertex"], "in_general": "Quasiparticle self-consistent GW, with a vertex that adds the attraction between electrons and holes to its screening, and so removes most of plain QSGW's excess. A like method missed measured gaps by 0.3 eV on average over 101 crystals (Großmann and colleagues, 2025). Spin–orbit coupling and phonons, which both narrow gaps, are left out. Our DFT code calculates the first step and VASP the further cycles. Our own scripts extrapolate the first step in plane waves and k-points, add the cycles' change, corrected for their coarse mesh, and interpolate onto denser bands.", "caveats": ["The vertex's step is from 6 k-points, with 63 filled bands and 26 empty ones. The numerical error is about ±0.33 eV, its largest part from the vertex's bands and cycles."]}, "notes": ["QSGW with the vertex, by VASP on top of our DFT code's G₀W₀, on the structure that r²SCAN relaxed in our DFT code, without spin–orbit coupling or phonons. Starting from HSE06, the levels and orbitals are iterated in both G and the screening, first plainly and then with the attraction between electrons and holes in the screening.", "The attraction between electrons and holes makes the electrons screen more strongly, and that is what narrows the gap."], "structure": {"cell": {"a": 7.924, "b": 15.726, "c": 3.491, "beta": 99.99}, "sites": [["Y", "2a", 0.0006, 0, -0.0041], ["Cd", "4b", 0.1401, 0.3882, 0.3351], ["Cd", "4b", 0.2615, 0.184, 0.6337], ["B", "2a", 0.3693, 0, 0.7062], ["B", "4b", 0.4513, 0.3039, 0.0868], ["O", "2a", 0.195, 0, 0.5832], ["O", "2a", 0.8236, 0, 0.4231], ["O", "4b", 0.0879, 0.1417, 0.0681], ["O", "4b", 0.2901, 0.324, 0.8919], ["O", "4b", 0.4556, 0.0763, 0.7671], ["O", "4b", 0.476, 0.2323, 0.3129]], "relaxed_in": "r²SCAN", "starting_structure": "a measured one from the Crystallography Open Database"}, "values": {"band_gap_by_QSGW_with_the_vertex_in_eV": 5.39, "least_direct_gap_by_QSGW_with_the_vertex_in_eV": 5.56}, "notes_on_the_results": {"notes": ["Band gap by QSGW with the vertex: 5.39 eV, indirect, from the zone-boundary point k = (0, 1, 0) to Γ. The least direct gap is 5.56 eV, at Γ. Here k is in the reciprocal axes of the conventional cell.", "Between the two edge states HSE06 gives a gap of 3.75 eV, one step of GW from it gives 4.84, QSGW gives 5.80 and QSGW with the vertex gives 5.39."], "on_the_method": {"uncertainty_of_the_calculation": {"band gap": "0.33 eV"}}}, "run_times": {"this_calculation": ["Our DFT code, G₀W₀@HSE06 quasiparticle energies with their ground state, 2 runs (18 atoms, 566 bands, 100 eV screening cutoff): 80 s (32 k-points) and 1.8 min (16 k-points) on 16 vCPUs.", "Our DFT code, G₀W₀@r²SCAN quasiparticle energies with their ground state, 3 runs (18 atoms, 3 k-points): from 13 s (566 bands, 100 eV screening cutoff) to 49 s (1,111 bands, 165 eV screening cutoff) on 4 vCPUs (Intel Xeon), summing to 88 s.", "Our DFT code, G₀W₀@r²SCAN quasiparticle energies with their ground state (18 atoms, 3 k-points, 2,119 bands, 260 eV screening cutoff): 39 s on 16 vCPUs (AMD EPYC).", "Our DFT code, r²SCAN single point with band energies, 2 runs (18 atoms, 48 k-points): 11 s (bands at 2 k-points) and 18 s (bands at 10 k-points) on 4 vCPUs."]}}